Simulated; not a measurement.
{"formula": "NiHf2S4", "space_group": "Cm", "property": "dielectric response", "method": {"name": "r²SCAN perturbation theory, at 0 K", "program": "dft", "known_error": "In our tests against measurements, in r²SCAN, electronic permittivities were typically 5% off (81 crystals)."}, "notes": ["The values leave out spin–orbit coupling."], "caution": "Some of these results are doubtful; see the notes after them.", "structure": {"cell": {"a": 13.202, "b": 3.657, "c": 6.251, "beta": 118.33}, "sites": [["Ni", "2a", 0, 0, 0], ["Hf", "2a", 0.1776, 0, 0.5025], ["Hf", "2a", 0.6718, 0, 0.0093], ["S", "2a", 0.0508, 0, 0.7089], ["S", "2a", 0.3012, 0, 0.2972], ["S", "2a", 0.5464, 0, 0.2173], ["S", "2a", 0.8017, 0, 0.798]], "relaxed_in": "r²SCAN", "starting_structure": "a guess, made by putting other elements into another crystal's structure, and relaxing or resizing it with learned potentials"}, "values": {"static_permittivity": null, "electronic_permittivity": null, "ionic_permittivity": null, "refractive_index": null, "principal_refractive_indices": null, "birefringence": null, "reflectance_below_the_gap": null, "electronic_polarisability_Å3_per_formula_unit": null, "static_permittivity_tensor": null, "electronic_permittivity_tensor": null, "born_charges_e": null, "infrared_active_frequencies_cm-1": null, "permittivity_that_each_adds": null, "other_optical_frequencies_cm-1": null, "highest_polar_longitudinal_frequency_cm-1": null}, "ground_state": {"method": "r²SCAN", "program": "dft", "energy_above_hull_meV_per_atom": 13, "magnetic_order": "none"}, "notes_on_the_results": {"notes": ["The k-mesh may be coarse for the vibrations. It wasn't refined further, since a small error in their forces would change the static permittivity by under 4%.", "The numbers that follow are only as calculated, and are too unsure to count as results. In r²SCAN the least direct gap is only 0.29 eV, under our limit of 0.3 eV, below which the response to a field may not be converged.", "Electronic permittivity ε∞, with the ions held: 14.99 along b, and from 11.90 to 13.95 in the plane of a and c, with a mean of 13.61. Well below the gap and above the vibrations, the mean gives a refractive index of 3.690, and the birefringence is 0.422. The least direct gap is only 0.29 eV in r²SCAN, whose gaps are usually too narrow, so the electronic permittivity and the figures that grow with it may be too large. In our tests r²SCAN's ε∞ was 7% above measurement in GaAs, but 29% in Cu₂O, whose band edge has d states.", "Born charges in e, as means over directions, with their range over an element's sites: Ni −1.32, Hf +4.13 to +5.50, S −2.38 to −1.56.", "Static permittivity, with the ions free and the cell held: 32.6 along b, and from 13.2 to 31.3 in the plane of a and c, with a mean of 25.7. Of the 12.1 that the ions add to the mean permittivity, 3.00 comes from the vibration at 118 cm⁻¹ (kinetic energy 69% Ni, 19% Hf and 12% S), 2.54 from that at 197 cm⁻¹ (82% S and 16% Hf) and 2.09 from that at 127 cm⁻¹ (64% Hf, 22% Ni and 13% S). The lowest vibration that adds 0.1 or more is at 83 cm⁻¹ (90% Hf), and adds 0.64. The polar vibrations' mean frequency, weighted by what each adds and taken over inverse squares, is 141 cm⁻¹.", "Optical vibrations at Γ, without the longitudinal shift, run from 83 to 382 cm⁻¹, and number 18. The lowest optical vibration's kinetic energy is 90% Hf, and the highest one's 97% S. With the field that a long polar wave brings, the highest frequency in any direction is 384 cm⁻¹.", "The remaining notes are on the crystal's structure and ground state.", "In r²SCAN, a gap as narrow as this crystal's is often half the real one, or less."]}, "run_times": {"this_property": ["r²SCAN DFPT Γ-point phonons, permittivity and Born charges with their ground state (7 atoms, 288 k-points, further k-points of its own for the field's response): 92 s on 16 vCPUs (AMD EPYC)."]}}